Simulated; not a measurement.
{"formula": "AgCuF3", "space_group": "P-1", "property": "electronic permittivity and Born charges", "method": {"name": "HSE06 perturbation theory, with the ions held, on the structure from r²SCAN, in its magnetic order", "program": "dft", "known_error": "In our tests of HSE06 on 15 magnetic insulators, beside four in which it gave no value or didn't finish, the electronic permittivity was typically 6% from the measured one, and no crystal's mean error was much over 10%, except in two compounds of Eu, whose values were 20 and 51% too high."}, "notes": ["The indices and the reflectance, at normal incidence, hold well below the gap and above the vibrations, and the polarisability is by Clausius and Mossotti's relation. A single permittivity is a mean over directions, and the single index and the reflectance follow from the mean electronic permittivity. The principal indices are listed lowest first, and the birefringence is their spread.", "Tensors have x along a and y in the plane of a and b, and a Born tensor is that of the atom at its site's listed position, with a row for each direction of the field. An element's sites are numbered in the structure's order.", "The structure's stability wasn't tested in HSE06.", "The remaining notes are on the crystal's structure and ground state.", "r²SCAN can choose the wrong magnetic order, or give one to a crystal that really has none."], "caution": "Some of these results are doubtful; see the notes after them.", "values": {"electronic_permittivity": 2.79, "refractive_index": 1.67, "principal_refractive_indices": [1.652, 1.675, 1.688], "birefringence": 0.036, "reflectance_below_the_gap": 0.063, "electronic_polarisability_Å3_per_formula_unit": 5.55, "electronic_permittivity_tensor": [[2.79, -0.03, -0.02], [-0.03, 2.81, -0.05], [-0.02, -0.05, 2.78]], "born_charges_e": [{"site": "Ag1", "mean": 1.4, "tensor": [[1.37, -0.04, -0.02], [-0.06, 1.42, -0.04], [-0.03, -0.05, 1.41]]}, {"site": "Ag2", "mean": 1.4, "tensor": [[1.4, 0.08, -0.01], [0.11, 1.44, -0.05], [0.01, -0.05, 1.36]]}, {"site": "Cu1", "mean": 2.23, "tensor": [[2.32, 0.03, -0.03], [-0.03, 2.35, -0.18], [-0.05, -0.15, 2.01]]}, {"site": "Cu2", "mean": 2.22, "tensor": [[2.2, -0.19, 0.01], [-0.23, 2.1, -0.02], [0.01, -0.06, 2.36]]}, {"site": "Cu3", "mean": 2.22, "tensor": [[2.03, -0.15, -0.16], [-0.11, 2.26, -0.04], [-0.09, -0.07, 2.36]]}, {"site": "Cu4", "mean": 2.22, "tensor": [[2.37, 0.01, 0.05], [0.06, 2.29, -0.17], [0, -0.13, 2.01]]}, {"site": "F1", "mean": -1.22, "tensor": [[-1.01, -0.12, -0.05], [-0.08, -1.09, 0.08], [-0.06, 0.1, -1.55]]}, {"site": "F2", "mean": -1.22, "tensor": [[-1.24, -0.27, 0.03], [-0.25, -1.34, 0.04], [0.03, 0.03, -1.09]]}, {"site": "F3", "mean": -1.23, "tensor": [[-1.4, -0.25, 0.07], [-0.27, -1.19, 0.08], [0.08, 0.07, -1.09]]}, {"site": "F4", "mean": -1.18, "tensor": [[-1.29, 0.35, 0.05], [0.35, -1.32, -0.01], [0.06, 0, -0.93]]}, {"site": "F5", "mean": -1.18, "tensor": [[-1.3, 0.35, -0.04], [0.35, -1.32, 0], [-0.05, -0.01, -0.94]]}, {"site": "F6", "mean": -1.21, "tensor": [[-0.99, 0.05, 0.03], [0.01, -1.1, 0.09], [0.03, 0.11, -1.55]]}]}, "structure": {"cell": {"a": 5.555, "b": 5.553, "c": 8.08, "alpha": 89.14, "beta": 89.39, "gamma": 85.64}, "sites": [["Ag", "2i", 0.0338, 0.503, 0.2502], ["Ag", "2i", 0.4649, 0.0121, 0.7503], ["Cu", "1a", 0, 0, 0], ["Cu", "1b", 0, 0, 0.5], ["Cu", "1e", 0.5, 0.5, 0], ["Cu", "1h", 0.5, 0.5, 0.5], ["F", "2i", 0.0268, 0.9228, 0.7276], ["F", "2i", 0.1866, 0.2673, 0.9648], ["F", "2i", 0.2336, 0.3127, 0.5354], ["F", "2i", 0.2858, 0.7868, 0.4514], ["F", "2i", 0.2922, 0.7917, 0.0443], ["F", "2i", 0.4946, 0.4202, 0.2278]], "relaxed_in": "r²SCAN", "starting_structure": "a calculated one from the Materials Project"}, "ground_state": {"method": "r²SCAN", "program": "dft", "energy_above_hull_meV_per_atom": 0, "magnetic_order": "antiferromagnetic"}, "notes_on_the_results": {"notes": ["Where the gap without exact exchange is narrow or closed, as it is here, HSE06's electronic permittivity can be far off.", "The remaining notes are on the crystal's structure and ground state.", "Without a U, the gap in r²SCAN of a compound with moments on an open d shell can be several times too narrow."]}, "run_times": {"this_property": ["HSE06 single point (40 atoms, 16 k-points, spin-polarised): 2.5 min on 16 vCPUs (AMD EPYC).", "HSE06 DFPT permittivity and Born charges with their ground state (40 atoms, 16 k-points, spin-polarised): 61 min on 32 vCPUs (AMD EPYC).", "Together these used 33 vCPU-hours."]}}